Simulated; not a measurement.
{"material": "amorphous Al₀.₈Hf₀.₂O₁.₆ on monolayer MoSe₂", "family": "amorphous insulators on monolayer channels", "design": {"channel": "MoSe2", "host": "Al", "guest": "Hf", "share": 0.2, "nitrogen": 0}, "what": "one cell of amorphous Al₀.₈Hf₀.₂O₁.₆", "formula": "Al36Hf9O72", "method": "Quenched from the melt with the learned potential PET-MAD, which also gave the vibrations, and relaxed with its cell in r²SCAN (our DFT code). The gap with vibrations is from one snapshot, so its difference from the gap at rest is noisy. A gap is at Γ. It passes over one filled level for every 20 anions, and up to as many empty ones that are spread over fewer than ten atoms. Our DFT code is version 0.2.0, and VASP is version 6.6.1, in our patched build r10. PET-MAD gives forces in two ways, as the gradient of its energy and by a quicker direct prediction, which needn't agree with it. This cell was quenched with the gradient, and the glasses in the method's own check against measurements with the direct forces. The optical permittivity is from r²SCAN in VASP.", "check_against_measurements": {"summary": "This method failed its check, against 20 barriers for holes by photoemission on MoS₂ and WS₂ of one or more layers. A change of insulator was 1.31 eV off (root mean square), where 0.5 was allowed and predicting no change gives 1.28. The values were 1.0 eV off, and the worst, one each of TiO₂ and ZnO, 2.5 eV. Three changes of channel on silica were 0.95 eV off, against 0.57. Six conduction edges by internal photoemission were from 0.4 eV too low to 1.4 eV too high. These figures are from before hydrogen was tethered to the anions in the melt. The channel's gap, which the barrier for electrons subtracts, is unchecked, as are the density, the permittivity and the bonds.", "properties": {}}, "caveats": ["By our own rule, a cell is partly crystallised if its cations' strongest Bragg peak is over half a perfect crystal's. Glassy ones have 0.15 to 0.4 of it, and some lie between.", "The hybrid's gaps of these glasses can miss those of real films by about 2 eV either way. Silica's is 9.9 eV against a measured 8.9 (Afanas'ev and Stesmans, 2000)."], "quench_ps": 13.8, "partly_crystallised": false, "density_g_cm3": 4.681, "optical_permittivity_zz": 3.151, "gap_ev": {"r2scan": 4.608, "hse06": 5.669, "dielectric_dependent_pbe0": 7.086, "dielectric_dependent_pbe0_with_vibrations": 6.976}, "cations": {"Al": {"anions_around": 4.556, "median_bond_angstrom": 1.805}, "Hf": {"anions_around": 6.333, "median_bond_angstrom": 2.111}}, "largest_force_left_ev_angstrom": 0.032, "structure_from_learned_potential": {"lattice_angstrom": [[11.014, 0.0, 0.0], [0.0, 11.014, 0.0], [0.0, 0.0, 11.014]], "sites_fractional": [["O", 0.8337, 0.4708, 0.7193], ["Al", 0.8588, 0.4116, 0.2112], ["O", 0.35, 0.2784, 0.2352], ["O", 0.2454, 0.51, 0.2516], ["Al", 0.6345, 0.3145, 0.3127], ["O", 0.9852, 0.4967, 0.2602], ["Al", 0.9449, 0.5922, 0.7491], ["O", 0.3783, 0.1724, 0.7763], ["O", 0.8531, 0.2727, 0.1299], ["Al", 0.0823, 0.7097, 0.9367], ["O", 0.684, 0.289, 0.9253], ["O", 0.7795, 0.3822, 0.3432], ["O", 0.6506, 0.0361, 0.056], ["O", 0.382, 0.0489, 0.23], ["O", 0.34, 0.7794, 0.1903], ["O", 0.8972, 0.9703, 0.7537], ["O", 0.9804, 0.1632, 0.3209], ["O", 0.9475, 0.3692, 0.913], ["Al", 0.2026, 0.639, 0.6733], ["Al", 0.0047, 0.2265, 0.4705], ["O", 0.6098, 0.3066, 0.4697], ["O", 0.0676, 0.4607, 0.7439], ["O", 0.4962, 0.8962, 0.4585], ["O", 0.2978, 0.7619, 0.6916], ["O", 0.3791, 0.183, 0.4961], ["Al", 0.7242, 0.6617, 0.4032], ["Hf", 0.2891, 0.1523, 0.9321], ["O", 0.7253, 0.5608, 0.5255], ["Al", 0.4674, 0.5573, 0.7518], ["Al", 0.1222, 0.4113, 0.2524], ["O", 0.0964, 0.7844, 0.5057], ["Al", 0.3783, 0.8462, 0.5729], ["O", 0.5926, 0.6602, 0.3219], ["Al", 0.8134, 0.3499, 0.9955], ["Al", 0.9799, 0.6589, 0.2517], ["O", 0.9469, 0.1952, 0.746], ["O", 0.3056, 0.5257, 0.7309], ["Al", 0.8719, 0.047, 0.37], ["O", 0.5983, 0.8816, 0.2001], ["Hf", 0.2733, 0.148, 0.3491], ["O", 0.7265, 0.7917, 0.5029], ["O", 0.1306, 0.7025, 0.2668], ["O", 0.6063, 0.1751, 0.2376], ["Al", 0.6829, 0.0272, 0.212], ["O", 0.7132, 0.8095, 0.7612], ["Al", 0.4602, 0.1774, 0.1699], ["O", 0.5492, 0.4107, 0.2285], ["Al", 0.647, 0.9298, 0.4833], ["O", 0.5037, 0.3946, 0.6774], ["Al", 0.6202, 0.3635, 0.7896], ["Al", 0.2547, 0.641, 0.1271], ["O", 0.0879, 0.6769, 0.7779], ["O", 0.0575, 0.9429, 0.1428], ["O", 0.9521, 0.9348, 0.4518], ["O", 0.399, 0.552, 0.1053], ["Al", 0.7963, 0.6529, 0.0274], ["Al", 0.2156, 0.4, 0.7601], ["O", 0.8862, 0.7018, 0.6421], ["O", 0.7156, 0.2821, 0.6848], ["O", 0.3126, 0.9726, 0.9683], ["O", 0.5612, 0.4866, 0.8758], ["O", 0.4509, 0.915, 0.7072], ["Al", 0.947, 0.3539, 0.7396], ["Hf", 0.3673, 0.8281, 0.8577], ["O", 0.2083, 0.3315, 0.9043], ["O", 0.9491, 0.0882, 0.9753], ["O", 0.1935, 0.9826, 0.3301], ["Hf", 0.2666, 0.1242, 0.6449], ["O", 0.261, 0.96, 0.5626], ["O", 0.1453, 0.3234, 0.3879], ["Al", 0.0033, 0.0665, 0.8293], ["Al", 0.6297, 0.8629, 0.0383], ["Al", 0.9288, 0.7817, 0.5055], ["O", 0.9532, 0.3547, 0.555], ["O", 0.34, 0.7431, 0.4415], ["O", 0.8559, 0.1499, 0.509], ["O", 0.2205, 0.7633, 0.0058], ["O", 0.8022, 0.4929, 0.0795], ["O", 0.177, 0.5661, 0.523], ["Al", 0.4669, 0.3272, 0.5331], ["Al", 0.1935, 0.6912, 0.4158], ["Al", 0.5139, 0.5872, 0.9973], ["Hf", 0.4758, 0.7905, 0.3082], ["O", 0.1906, 0.1234, 0.099], ["O", 0.5541, 0.6543, 0.6644], ["O", 0.121, 0.1208, 0.5123], ["Hf", 0.2362, 0.9341, 0.1387], ["O", 0.9989, 0.8489, 0.9297], ["O", 0.6544, 0.0769, 0.8178], ["O", 0.0837, 0.3274, 0.1247], ["O", 0.8833, 0.6887, 0.3751], ["O", 0.3792, 0.4229, 0.4367], ["O", 0.1168, 0.5643, 0.0215], ["O", 0.1605, 0.0848, 0.7991], ["Al", 0.1201, 0.9502, 0.4721], ["Al", 0.601, 0.9315, 0.7648], ["Al", 0.9201, 0.892, 0.0764], ["Al", 0.8554, 0.8318, 0.8399], ["O", 0.6363, 0.6841, 0.0391], ["O", 0.4611, 0.1878, 0.0097], ["O", 0.5335, 0.8814, 0.9129], ["O", 0.8794, 0.6569, 0.8858], ["O", 0.4249, 0.6618, 0.8853], ["O", 0.7146, 0.0127, 0.3711], ["O", 0.2293, 0.3168, 0.625], ["Al", 0.3969, 0.4415, 0.246], ["Al", 0.0881, 0.4082, 0.9854], ["O", 0.9062, 0.7246, 0.1286], ["O", 0.851, 0.0076, 0.1966], ["Al", 0.7063, 0.6956, 0.6427], ["Hf", 0.7886, 0.111, 0.6794], ["Al", 0.2303, 0.4167, 0.4949], ["Al", 0.6111, 0.1442, 0.9525], ["Hf", 0.7719, 0.3894, 0.5397], ["Hf", 0.0049, 0.1388, 0.1348], ["O", 0.7843, 0.8542, 0.9904], ["O", 0.6632, 0.9967, 0.6192]]}, "structure_after_r2scan": {"lattice_angstrom": [[10.948, -0.012, 0.175], [-0.012, 10.981, 0.122], [0.175, 0.122, 11.009]], "sites_fractional": [["O", 0.8157, 0.4614, 0.7398], ["Al", 0.8654, 0.411, 0.2077], ["O", 0.3484, 0.2825, 0.235], ["O", 0.2463, 0.5124, 0.2564], ["Al", 0.6348, 0.3122, 0.3086], ["O", 0.9858, 0.5, 0.2612], ["Al", 0.9407, 0.5873, 0.7545], ["O", 0.3793, 0.1744, 0.7707], ["O", 0.8503, 0.271, 0.1302], ["Al", 0.0844, 0.7063, 0.9385], ["O", 0.6892, 0.2915, 0.9201], ["O", 0.7816, 0.3768, 0.3394], ["O", 0.6496, 0.0395, 0.0543], ["O", 0.3801, 0.053, 0.2292], ["O", 0.3467, 0.7821, 0.1892], ["O", 0.9001, 0.9637, 0.7497], ["O", 0.9865, 0.1637, 0.3201], ["O", 0.9497, 0.3612, 0.9159], ["Al", 0.2023, 0.6383, 0.6738], ["Al", 0.0054, 0.2282, 0.4705], ["O", 0.6074, 0.3014, 0.4659], ["O", 0.0586, 0.4581, 0.7386], ["O", 0.4982, 0.8924, 0.4589], ["O", 0.2943, 0.7628, 0.6948], ["O", 0.3785, 0.1882, 0.4947], ["Al", 0.7272, 0.6592, 0.4064], ["Hf", 0.2906, 0.1528, 0.9296], ["O", 0.7282, 0.5551, 0.5285], ["Al", 0.469, 0.5565, 0.75], ["Al", 0.1228, 0.4138, 0.2535], ["O", 0.0932, 0.7855, 0.5058], ["Al", 0.3786, 0.8456, 0.5748], ["O", 0.5972, 0.6574, 0.3259], ["Al", 0.811, 0.3514, 0.9973], ["Al", 0.982, 0.6631, 0.2481], ["O", 0.9436, 0.1889, 0.7502], ["O", 0.3052, 0.5233, 0.7294], ["Al", 0.871, 0.0499, 0.3696], ["O", 0.6023, 0.8827, 0.2028], ["Hf", 0.272, 0.1496, 0.3525], ["O", 0.7302, 0.7899, 0.5038], ["O", 0.1339, 0.7059, 0.2648], ["O", 0.6037, 0.1757, 0.2346], ["Al", 0.683, 0.0302, 0.2108], ["O", 0.7116, 0.806, 0.7632], ["Al", 0.4593, 0.1822, 0.1665], ["O", 0.5523, 0.4111, 0.2246], ["Al", 0.6478, 0.928, 0.4836], ["O", 0.5187, 0.4047, 0.6747], ["Al", 0.65, 0.3844, 0.783], ["Al", 0.26, 0.6459, 0.133], ["O", 0.0854, 0.6703, 0.7809], ["O", 0.0583, 0.9394, 0.1424], ["O", 0.9481, 0.9375, 0.4561], ["O", 0.4015, 0.5543, 0.1071], ["Al", 0.7951, 0.6556, 0.0321], ["Al", 0.2094, 0.3992, 0.7577], ["O", 0.8841, 0.6935, 0.6429], ["O", 0.7167, 0.2747, 0.6787], ["O", 0.3124, 0.9734, 0.9696], ["O", 0.5717, 0.4951, 0.8727], ["O", 0.4483, 0.9169, 0.7081], ["Al", 0.9395, 0.3476, 0.7409], ["Hf", 0.364, 0.8263, 0.8608], ["O", 0.2054, 0.3315, 0.903], ["O", 0.9462, 0.0702, 0.9801], ["O", 0.189, 0.9853, 0.3309], ["Hf", 0.2679, 0.122, 0.645], ["O", 0.2614, 0.9603, 0.5594], ["O", 0.1439, 0.3254, 0.3907], ["Al", 0.0021, 0.0568, 0.8308], ["Al", 0.6295, 0.8669, 0.0384], ["Al", 0.9246, 0.7812, 0.5057], ["O", 0.9493, 0.3536, 0.5589], ["O", 0.3378, 0.7439, 0.4424], ["O", 0.8534, 0.1544, 0.5044], ["O", 0.2221, 0.7592, 0.007], ["O", 0.804, 0.4935, 0.0803], ["O", 0.1761, 0.567, 0.5245], ["Al", 0.468, 0.3323, 0.5375], ["Al", 0.1912, 0.6931, 0.4156], ["Al", 0.5168, 0.5895, 0.9941], ["Hf", 0.4788, 0.7865, 0.3103], ["O", 0.1891, 0.1269, 0.0964], ["O", 0.5491, 0.6619, 0.658], ["O", 0.1193, 0.1209, 0.5156], ["Hf", 0.2368, 0.9371, 0.1438], ["O", 0.0029, 0.8463, 0.9229], ["O", 0.6558, 0.0725, 0.8173], ["O", 0.0795, 0.3295, 0.1301], ["O", 0.8865, 0.6906, 0.375], ["O", 0.3818, 0.4271, 0.4369], ["O", 0.1104, 0.5614, 0.0215], ["O", 0.1599, 0.0836, 0.8015], ["Al", 0.1171, 0.9514, 0.4756], ["Al", 0.5988, 0.9287, 0.7656], ["Al", 0.924, 0.9032, 0.0641], ["Al", 0.855, 0.8261, 0.8383], ["O", 0.6348, 0.6869, 0.0423], ["O", 0.4608, 0.1914, 0.0061], ["O", 0.5303, 0.8791, 0.9159], ["O", 0.8717, 0.6562, 0.8861], ["O", 0.4229, 0.6586, 0.8834], ["O", 0.7125, 0.0173, 0.3711], ["O", 0.2274, 0.3166, 0.6248], ["Al", 0.3996, 0.4436, 0.2474], ["Al", 0.086, 0.4071, 0.9873], ["O", 0.9078, 0.7257, 0.1253], ["O", 0.8519, 0.0136, 0.1977], ["Al", 0.7052, 0.6946, 0.6456], ["Hf", 0.7895, 0.1054, 0.6781], ["Al", 0.23, 0.4182, 0.4939], ["Al", 0.6118, 0.1478, 0.9474], ["Hf", 0.7683, 0.3806, 0.531], ["Hf", 0.0028, 0.14, 0.1344], ["O", 0.7856, 0.8567, 0.9889], ["O", 0.6645, 0.9921, 0.6187]]}, "run_times": ["r²SCAN and HSE06 on the channel in our DFT code, 2 runs (3 to 12 atoms): 10 to 58 s each on 16 vCPUs (AMD EPYC).", "melt and quench of the film with PET-MAD, 16 runs (155 atoms): 2,540 to 5,944 s each on 4 vCPUs (AMD EPYC).", "relaxation of the sheet on the film with PET-MAD and D3, 16 runs (191 atoms): 430 to 1,486 s each on 4 vCPUs (AMD EPYC, Intel Xeon).", "r²SCAN+rVV10 relaxation of the stack in our DFT code, 16 runs (191 atoms): 97 to 291 s each on 16 vCPUs (AMD EPYC).", "melt, quench and vibrations of the glass with PET-MAD, on its energy's gradient, 6 runs (117 atoms): 4,605 to 6,360 s each on 4 vCPUs (AMD EPYC).", "r²SCAN relaxation of the glass in our DFT code, 6 runs (117 atoms): 74 to 332 s each on 16 vCPUs (AMD EPYC).", "levels of the glass in our DFT code, once with HSE06 and twice with dielectric-dependent PBE0, 6 runs (117 atoms): 200 to 386 s each on 16 vCPUs (AMD EPYC)."]}